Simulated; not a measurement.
{"formula": "Nb2O5", "space_group": "C2/m", "property": "point defect", "of": {"defect": "interstitial Li"}, "method": {"name": "HSE06 supercell at one k-point, with the atoms relaxed from where r²SCAN left them after a search in PBEsol, and corrected for its size, with r²SCAN's changes of energy in a larger supercell of 140 atoms", "program": "VASP 6.6.1, with our DFT code for the band gap and the permittivities, and pydefect 0.10.1 for the correction", "known_error": "This sort of defect wasn't checked systematically, but donors' levels deeper than 0.1 eV were 0.3 eV from measured ones on average, and anion vacancies' 0.5 eV; those tests had no larger supercell and no relaxation in the hybrid."}, "notes": ["Charges from +1 to −1 were calculated, in a supercell of 63 atoms whose images lie 9.5 Å apart. There, at one mean-value k-point, away from Γ, VASP relaxed nine defect structures with PBEsol, and then, with r²SCAN, the best at each charge that the defect held. A relaxation stops, often at its first step in the second functional, once it is predicted to gain under 4 meV more in the first or 8 meV in the second, and that gain is counted. One that runs out of steps may have up to 50 meV left. The size correction (after Kumagai and Oba) uses a static permittivity of 12 to 27 by axis.", "Only its likeliest places were calculated, so a lower one may have been missed. Only the nearest neighbours are listed, so longer bonds may be left out.", "A shallow level's depth isn't the hybrid's own, since the model takes its mass and permittivity from the study in r²SCAN. In such a compound of Nb, HSE06's gap may be too wide as well as too narrow, and the levels' depths err with it.", "The remaining notes are on the crystal's structure and ground state.", "The gap in r²SCAN is typically 20 to 30% too narrow, by our tests."], "caution": "The crystal's structure or ground state is in some doubt; see the notes after the results.", "values": {"host_band_gap_eV": 3.81, "stable_charges": [1, 0], "transition_levels": [{"charges": "+1/0", "above_valence_band_eV": 3.79, "below_conduction_band_eV": 0.02, "kind": "shallow donor"}]}, "structure": {"cell": {"a": 12.895, "b": 3.824, "c": 3.983, "beta": 90.7}, "sites": [["Nb", "4i", 0.1463, 0, 0.0664], ["O", "2a", 0, 0, 0], ["O", "4i", 0.1487, 0, 0.512], ["O", "4i", 0.3152, 0, 0.996]], "relaxed_in": "r²SCAN", "starting_structure": "a calculated one from the Materials Project"}, "ground_state": {"method": "r²SCAN", "program": "our DFT code", "energy_above_hull_meV_per_atom": 8, "magnetic_order": "none"}, "notes_on_the_results": {"notes": ["VASP then relaxed the perfect cell and three of the defect's structures in HSE06, on the same lattice. The perfect cell's atoms moved by up to 0.03 Å, which gained 0.10 eV, and the defect's structures were given the same moves beforehand. The valence-band top is the perfect cell's highest level, moved by r²SCAN's step from its k-point to the true top. The gap of 3.81 eV is HSE06's by our DFT code on r²SCAN's structure, plus the 0.09 eV by which relaxing widened it at the cell's k-point.", "With r²SCAN, VASP also relaxed the states that are stable or nearly so in a larger supercell, of 140 atoms whose images lie 12.9 Å apart, and corrected them likewise. That changed their energies by +0.07 eV at +1 and +0.21 eV at 0. In the larger cell the electron gains nothing by trapping itself. HSE06 wasn't run in that cell, and its energies at those charges are given the same changes.", "As the Fermi level rises through the gap, the defect's charge goes from +1 to 0. (+1/0) is shallow: no deeper state of its electron was found, and a hydrogen-like model with a calculated band mass of 0.68 free-electron masses binds it by roughly 0.022 eV. No negative state was found to be stable in the gap.", "Counting from the valence-band top, the study from r²SCAN's energies, in HSE06's gap of 3.72 eV on r²SCAN's structure, has (+1/0) shallow, about 0.022 eV from the conduction-band bottom by a hydrogen-like model.", "At a charge of +1, it has 5 O at 1.90 to 1.97 Å.", "The defect's own relaxation in HSE06 gained 0.01 eV at +1 and 0.02 eV at 0.", "The remaining notes are on the crystal's structure and ground state.", "The crystal lies 8 meV per atom above another structure of this formula, a measured one (COD 1528678) in space group C2/c."]}, "run_times": {"this_property": ["Our DFT code, r²SCAN single point (7 atoms, 100 k-points): 2 s on 4 vCPUs (AMD EPYC 9R45).", "Our DFT code, HSE06 single point with band energies (7 atoms, 100 k-points, bands at 3 k-points): 19 s on 16 vCPUs (AMD EPYC).", "Our DFT code, r²SCAN single point with band energies (7 atoms, 192 k-points, bands at 4 k-points): 5 s on 4 vCPUs (Intel Xeon Platinum 8488C).", "Our DFT code, r²SCAN DFPT Γ-point phonons, permittivity and Born charges with their ground state (7 atoms, 100 k-points, further k-points of its own for the field's response): 43 s on 4 vCPUs (Intel Xeon 6975P-C).", "pydefect, finite-size charge corrections, 19 runs: 2 to 4 s each on 4 vCPUs, summing to 47 s.", "Its runs, timed or not, include those on the perfect crystal, and the semilocal search for the defect's structures."]}}